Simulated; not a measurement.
{"formula": "BaCr(PO4)2", "space_group": "P-3", "property": "effective masses", "method": {"name": "r²SCAN+U without spin–orbit coupling or phonons, as the bare bands' conductivity masses, averaged over each edge's carriers at 300 K", "program": "The DFT code and BoltzTraP2 26.3.1"}, "notes": ["A carrier's mass is the harmonic mean over directions.", "The distance to the next band is the least at one k-point, among the states within 0.1 eV of the edge.", "A density-of-states mass is that of one band with both spins which would hold as many carriers.", "The moments are held in their order, which a real crystal may have lost at 300 K. Another order, even of nearly the same energy, can halve or double a heavy mass.", "These masses can depend strongly on the U, and with the same U two codes differed by a quarter in one of our tests. Real carriers in such a crystal may hop as small polarons, which are left out.", "Coordinates of k are in the reciprocal axes of the conventional cell.", "The remaining notes are on the crystal's structure and ground state.", "r²SCAN+U can choose the wrong magnetic order, or give one to a crystal that really has none."], "caution": "Some of these results are doubtful; see the notes after them.", "values": {"electron_mass_mₑ": 2.3, "electron_masses_by_direction_mₑ": {"in the ab plane": 1.6, "along c": 27}, "electron_density_of_states_mass_mₑ": 1.6, "effective_density_of_conduction_states_at_300_K_per_cm3": 5.1e+19, "conduction_bottom_at": "Γ", "distance_to_the_next_conduction_band_of_its_spin_eV": 3.02, "distance_to_the_conduction_bottom_of_the_other_spin_eV": 1.97, "hole_mass_mₑ": 5.2, "hole_masses_by_direction_mₑ": {"in the ab plane": 3.8, "along c": 20}, "hole_density_of_states_mass_mₑ": 7.7, "effective_density_of_valence_states_at_300_K_per_cm3": 5.4e+20, "valence_top_at": "L", "distance_to_the_next_valence_band_of_its_spin_eV": 0.0, "distance_to_the_valence_top_of_the_other_spin_eV": 0.44}, "structure": {"cell": {"a": 4.84, "c": 7.595}, "sites": [["Ba", "1a", 0, 0, 0], ["Cr", "1b", 0, 0, 0.5], ["P", "2d", "1/3", "2/3", 0.2868], ["O", "2d", "1/3", "2/3", 0.087], ["O", "6g", 0.0607, 0.3406, 0.3506]], "relaxed_in": "r²SCAN+U (U = 1 eV on Cr)", "starting_structure": "a calculated one from the Alexandria database"}, "ground_state": {"method": "r²SCAN+U", "program": "dft", "energy_above_hull_meV_per_atom": 16, "magnetic_order": "ferromagnetic", "kind_of_order_is_decided_in_this_method": false}, "notes_on_the_results": {"notes": ["HSE06 puts the valence top near k = (0.25, 0.25, 0), so the holes' masses may differ from these.", "The gap of these bands, 0.40 eV, is well under HSE06's, 2.00, but HSE06 can overstate the gaps of such compounds, so either may be the nearer.", "The real crystal may be a metal, without these band edges.", "The remaining notes are on the crystal's structure and ground state.", "Another structure of this formula, one from OQMD in space group C2/m, lies 9 meV per atom below the crystal.", "The magnetic order is undecided, since the lowest states are too close to rank with confidence.", "In our tests on oxides of tetravalent or pentavalent Cr, so narrow a gap in r²SCAN with a U was typically a quarter of HSE06's. So it may be several times too narrow, though the only one that we could set against measurement was too wide."], "on_the_method": {"known_error": "We have no test on magnets or on bands as narrow as its holes', whose masses depend strongly on the functional and the U, and whose real carriers often hop as small polarons."}}, "run_times": {"this_property": ["r²SCAN+U single point with band energies, 5 runs (12 atoms, 288 k-points, spin-polarised): from 12 s (bands at 120 k-points) to 37 s (bands at 320 k-points) on 16 vCPUs, summing to 2.0 min.", "BoltzTraP2, band interpolation and Boltzmann transport (12 atoms, 5 bands, 446 irreducible k-points): 8 s on 4 vCPUs (AMD EPYC).", "Together these used 33 vCPU-minutes."]}}